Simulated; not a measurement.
{"formula": "YRh3B", "space_group": "Pm-3m", "property": "orbital make-up of the electronic states", "method": {"name": "r²SCAN, with Löwdin's projections of the states", "program": "our DFT code", "known_error": "In our tests on 61 crystals, our DFT code and VASP agreed within 0.05 eV on a centre and 1 point on a share nine times in ten, but another choice of orbitals often changes a share by 10 to 60% of itself, and typically moves a centre by 0.1 eV, or by 0.3 for an early metal's d and 0.7 for a metal's p."}, "notes": ["Our DFT code projects the states on free atoms' orbitals, made orthogonal by Löwdin's method, and our own script averages over energy, so counts and shares are approximate.", "A shell's centre is the mean energy of the middle 80% of its filled states, over all its element's atoms, and its marks are the means around their 10% and 90% points. Its count includes its share of the bonds, so a formally empty shell has one too.", "Energies are from the Fermi level, and states are counted down to −12 eV, or −17 for Y 4d and B 2p. A shell may have gaps between its marks, so its centre is a mean and needn't be a level. Weight in a distant band can pull a mark far out, and the centre too.", "Densities of states are of both spins, and are converged to about 5%, except beside narrow peaks and in dips. Those at the Fermi level are averaged over about 0.1 eV, so beside a steep edge they take in its tail.", "The rest of the states lies in shells that aren't named, such as most elements' outer s, or in no orbital, as between the atoms. Most metals' empty p shells aren't projected on, so their neighbours' counts and shares take in part of that weight.", "The d shell of Y is wide enough to take in part of the neighbours' states, so its weight in the filled states and at the Fermi level can be too high."], "caution": "The crystal's structure or ground state is in some doubt; see the notes after the results.", "structure": {"cell": {"a": 4.175}, "sites": [["Y", "1a", 0, 0, 0], ["Rh", "3c", 0, 0.5, 0.5], ["B", "1b", 0.5, 0.5, 0.5]], "relaxed_in": "r²SCAN", "starting_structure": "a measured one from the Crystallography Open Database"}, "values": {"filled_shells": {"Y 4d": {"electrons_per_atom": 1.9, "centre_eV": -2.61, "lower_mark_eV": -4.8, "upper_mark_eV": -0.8}, "Rh 4d": {"electrons_per_atom": 8.3, "centre_eV": -2.55, "lower_mark_eV": -4.9, "upper_mark_eV": -0.9}, "B 2p": {"electrons_per_atom": 2.4, "centre_eV": -4.32, "lower_mark_eV": -6.1, "upper_mark_eV": -1.3}}, "states_at_the_fermi_level_per_eV_per_atom": 0.6, "mean_states_per_eV_per_atom_in_ranges_from_the_fermi_level": {"−1.5 to 0 eV": 1.02, "−0.3 to 0 eV": 0.61, "0 to 0.3 eV": 0.48, "0 to 1.5 eV": 0.18}, "shares_at_the_fermi_level_percent": {"Rh 4d": 93, "Y 4d": 2, "B 2p": 1, "the rest": 4}, "states_at_the_fermi_level_per_eV_per_atom_of_its_element": {"Y 4d": 0.066, "Rh 4d": 0.93, "B 2p": 0.024}}, "ground_state": {"method": "r²SCAN", "program": "our DFT code", "energy_above_hull_meV_per_atom": 0, "magnetic_order": "ferromagnetic", "kind_of_order_is_decided_in_this_method": false}, "notes_on_the_results": {"notes": ["Within 1.5 eV of the Fermi level the density of states, per eV and atom and averaged over about 0.1 eV, is highest (1.92) at −1.40 eV. Within 1.5 eV of the Fermi level it is lowest (0.032) at +0.70 eV.", "The remaining notes are on the crystal's structure and ground state.", "The magnetic order is undecided, since the lowest states are too close to rank with confidence. DFT often gives a metal weak moments that the real one lacks, so this one's may not be real."]}, "run_times": {"this_property": ["Our DFT code, r²SCAN single point with density of states (5 atoms, 9×9×9 k-mesh, 16×16×16 k-mesh for the density of states, spin-polarised): 24 s on 4 vCPUs (AMD EPYC)."]}}